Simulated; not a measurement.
{"formula": "K3VTe4", "space_group": "I-43m", "property": "band gap", "method": {"name": "HSE06, without phonons or spin–orbit coupling, but for the values that name the coupling", "program": "dft", "known_error": "In our tests on 150 semiconductors to which it gave 1 to 4 eV, HSE06 missed the measured gap by 0.3 eV on average, and was up to about 1 eV too narrow in ionic ones."}, "notes": ["The change that spin–orbit coupling makes to the gap is from HSE06 made self-consistent with it.", "In our tests on 16 gaps under 4 eV, HSE06 with the coupling was 0.2 eV narrower than measured on average, and it can be 1 eV narrower in an ionic crystal."], "values": {"band_gap_eV": 1.3, "gap_type": "direct", "valence_top_at": "H", "conduction_bottom_at": "H", "least_direct_gap_eV": 1.3, "band_gap_with_spin_orbit_eV": 1.13, "least_direct_gap_with_spin_orbit_eV": 1.13}, "structure": {"cell": {"a": 8.365}, "sites": [["K", "6b", 0, 0.5, 0.5], ["V", "2a", 0, 0, 0], ["Te", "8c", 0.1736, 0.1736, 0.1736]], "relaxed_in": "r²SCAN+rVV10", "starting_structure": "a calculated one, made by putting other elements into a structure from the Materials Project or the Crystallography Open Database and relaxing it with the learned potential PET-OMat"}, "ground_state": {"method": "r²SCAN+rVV10", "program": "dft", "energy_above_hull_meV_per_atom": 51, "band_gap_eV": 0.71, "band_gap_with_spin_orbit_eV": 0.57, "magnetic_order": "none"}, "notes_on_the_results": {"notes": ["The remaining notes are on the crystal's structure and ground state.", "Another structure of this formula, one from Alexandria in space group Pnma, lies 34 meV per atom below the crystal."]}, "run_times": {"this_property": ["HSE06 single point (8 atoms, 4×4×4 k-mesh): 31 s on 16 vCPUs (Intel Xeon).", "HSE06 single point with band energies (8 atoms, 3×3×3 k-mesh, bands at 1 k-point): 11 s on 16 vCPUs (Intel Xeon).", "HSE06+SOC single point with band energies (8 atoms, 3×3×3 k-mesh, bands at 1 k-point): 2.7 min on 16 vCPUs (Intel Xeon).", "Together these used 55 vCPU-minutes."]}}